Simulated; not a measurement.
{"formula": "Zr5Fe2", "space_group": "C2/c", "property": "magnetic ground state among collinear orders", "method": {"name": "r²SCAN", "program": "dft", "known_error": "On metals of V to Ni other than oxides and halides in our tests, it told rightly whether a magnet has a net moment or is an antiferromagnet in 82 of 96, made strong magnets' net moments 14% too large on average, and gave moments to 13 of 22 that have no magnetic order. Its competing phases and elements may have used any of our builds. Put on one zero, their energies agreed within 0.13 meV per atom in nine of ten, but about one magnetic run in fifty ended in another state."}, "notes": ["The moments are spins alone, and a site's is that within a sphere whose radius is about 0.4 of its atom's shortest bond.", "A label such as Zr2 counts that element's sites, in the structure's order.", "r²SCAN puts the magnetic metals Cr, Fe and Co too low in energy beside many of their compounds, so one that has been made can seem unstable, most of all where that element is among its competing phases.", "Plain r²SCAN's moments in the antiferromagnetic metals that we tested were about right where the measured ones are large, but 1 to 2 μB too high where those are about 2 μB or less. Plain r²SCAN also gives moments, small or large, to many metals that have no magnetic order."], "caution": "Some of these results are doubtful; see the notes after them.", "structure": {"cell": {"a": 14.936, "b": 5.905, "c": 6.321, "beta": 95.29}, "sites": [["Zr", "4e", 0, 0.0713, 0.25], ["Zr", "8f", 0.0931, 0.3854, 0.9162], ["Zr", "8f", 0.2193, 0.0674, 0.316], ["Fe", "8f", 0.1117, 0.2099, 0.5691]], "relaxed_in": "r²SCAN", "starting_structure": "a calculated one from the Alexandria database"}, "values": {"magnetic_order": "antiferromagnetic", "kind_of_order_is_decided_in_this_method": true, "net_moment_μB_per_formula_unit": 0.0, "site_moments_μB": {"Zr2": [0.1, -0.1], "Zr3": [0.08, -0.08], "Fe": [0.94, -0.94]}, "list_of_orders": [{"order": "the ground state's order (spins opposed in none of the Fe–Fe pairs at 4.01 Å, all at 4.17 Å and all at 4.34 Å)", "energy_meV_per_magnetic_atom": -2.4}, {"order": "spins opposed in all of the Fe–Fe pairs at 4.01 Å, half at 4.17 Å and all at 4.34 Å (0.6 μB on Fe)", "energy_meV_per_magnetic_atom": -1.6}, {"order": "no moments", "energy_meV_per_magnetic_atom": 0}]}, "ground_state": {"method": "r²SCAN", "program": "dft", "energy_above_hull_meV_per_atom": 136}, "notes_on_the_results": {"notes": ["By their coarse meshes of k-points, the list's energies can be several meV off.", "Spins are parallel out to 4.02 Å, and opposed in all of the Fe–Fe pairs at 4.18 Å and in all at 4.21 Å. The spins form alternating (100) layers, 3.3 to 4.1 Å apart. DFT often gives a metal weak moments that the real one lacks, so this one's may not be real.", "This is the lowest state found from 23 collinear starts. The list's distances and energies, per Fe, are from rougher runs with fewer k-points, on the structure relaxed from parallel spins. With the two compared states relaxed and with the full k-points, this state lies 4.5 meV per Fe below the state without moments."]}}